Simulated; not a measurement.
{"formula": "CrSbS2", "space_group": "R-3m", "property": "magnetocrystalline anisotropy and orbital moments", "method": {"name": "r²SCAN with spin–orbit coupling, in the projected form, by second variation, summed by tetrahedra", "program": "dft", "known_error": "On 20 ferromagnetic metals in our tests, given their measured structures and orders, it had the measured easy direction for 16 and the anisotropy constant within a factor of two for 10, but another order can reverse its sign. r²SCAN has no unique form for spins that can tilt. On 60 random magnets with small cells, in the DFT code but with smearing, older PAW data and coarser k-meshes, the spin–orbit part in its multicollinear form, which we trust less, differed from the projected form's by a median of 21%, and had the other sign for 6. In the projected form, second variation came within 10% of self-consistent runs for 56 of the 58 of those that had both."}, "notes": ["These values belong to the calculated collinear order, which may well not be the real one, and another order would have others.", "The anisotropy is for 0 K, and includes the dipolar energy. We haven't tested the orbital moments against measurements.", "The remaining notes are on the crystal's structure and ground state.", "Without a U, r²SCAN can turn an insulating sulfide or selenide with moments into a metal, as r²SCAN did GaV₄S₈ in our tests, though most such metals had no gap in HSE06 either.", "r²SCAN can give a metal moments that are too large, or that the real one lacks, and can choose the wrong order."], "values": {"anisotropy_constant_MJ_per_m3": -0.28, "anisotropy_energy_meV_per_magnetic_atom": -0.15, "easy_plane_at_right_angles_to": "c", "direction_is_clear_of_the_k_point_error": true, "orbital_moments_μB": {"spins along c": {"Cr": -0.014}, "spins along a": {"Cr": -0.017}}}, "structure": {"cell": {"a": 3.477, "c": 24.065}, "sites": [["Cr", "3a", 0, 0, 0], ["Sb", "3b", 0, 0, 0.5], ["S", "6c", 0, 0, 0.3871]], "relaxed_in": "r²SCAN", "starting_structure": "a calculated one from the Alexandria database"}, "ground_state": {"method": "r²SCAN", "program": "dft", "energy_above_hull_meV_per_atom": 45, "magnetic_order": "antiferromagnetic"}, "notes_on_the_results": {"notes": ["In the calculated order, spins are parallel out to 6.95 Å, and opposed in all of the Cr–Cr pairs at 8.27 Å and in all at 8.97 Å. The real crystal's pattern can be another.", "Spin–orbit coupling is added to the collinear state by second variation. In r²SCAN the spin moments within atomic spheres are Cr ±2.70, S ±0.06 μB.", "The spins lie in the plane at right angles to c. Along c they cost 0.146 meV per magnetic atom more, so K = −0.278 MJ/m³, to within about 0.012 from the k-points and how they are summed.", "In meV per magnetic atom, the energy along a less that along c is made of −0.054 from spin–orbit coupling in second variation with smearing, −0.001 from removing the smearing and −0.090 from the dipolar fields between the atoms (without a sample's shape). Half the change in each element's spin–orbit energy is Cr −0.053, Sb +0.003, S −0.003. That splits what two elements cause together equally between them, and would add up to the first part if second order were exact.", "Orbital moments are means over a site's atoms, projected on orthogonalised (Löwdin) atomic orbitals, in second variation, and positive where parallel to the atom's spin.", "The dipolar part is summed over the spin density of the run without spin–orbit coupling. It leaves out each atom's field on itself, taking an atom to be all the points that lie nearest to it. With touching spheres as the atoms, it would be −0.089 meV per magnetic atom, in place of −0.090.", "In its projected form, r²SCAN sees the spin density only along the direction that is being tested, so a tilt of the spins away from that direction has no exchange field.", "The finest k-mesh has 2,312 points. The directions' energies are summed on it by tetrahedra, which have no smearing but converge more slowly with the k-mesh. The density, the spin and orbital moments and the elements' shares have a Gaussian smearing of 0.1 eV. The PAW data and the cutoff, of 528 eV, are the defaults of the DFT code."]}, "run_times": {"this_property": ["r²SCAN single point (8 atoms, 289 k-points, spin-polarised): 10 s on 4 vCPUs (Intel Xeon).", "NumPy and SciPy, dipolar sum over the spin density: 3 s on 4 vCPUs (Intel Xeon).", "r²SCAN single point with force-theorem magnetic anisotropy, continued from the converged state, 2 runs (8 atoms, 289 k-points, spin-polarised): 33 s and 1.8 min (2,312-point k-mesh for the non-self-consistent bands) on 4 vCPUs (Intel Xeon).", "Together these used 10 vCPU-minutes."]}}